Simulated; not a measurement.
{"formula": "CsNpNbO6", "space_group": "Imma", "property": "Mössbauer parameters", "of": {"nucleus": "237Np"}, "method": {"name": "r²SCAN", "program": "dft", "known_error": "In our tests its isomer shifts missed 6 measured ones by 6 mm/s on average, of a range of 92."}, "notes": ["The parameters are for atoms at rest. They are calculated with harder PAW data than usual. Velocities are for the γ ray of 59.54 keV. They are calculated without the U, on the structure and in the magnetic order that r²SCAN+U gave. The coupling is eQVzz, for the ground level's tabulated quadrupole moment Q of +3886 mb (Stone, IAEA, INDC(NDS)-0833, 2021).", "The isomer shift is against NpAl₂, from the density at the nucleus by a straight line that is fitted to the measured shifts of 6 sites. So few sites, of which only one is in a metal, make the known error itself unsure. The one of Np(VI) was missed by 16 mm/s when it was left out of the fit. We haven't compared this nucleus's calculated couplings with measured ones.", "Spin–orbit coupling is left out, which can move the gradients at and beside Np. In our tests it moved some heavy elements' by next to nothing, and Bi's in Bi₂Se₃ by over half.", "The gradients are those of the magnetic state, whose order, uneven filling of the orbitals or slight distortion can give a site a gradient or an asymmetry that the structure's symmetry forbids.", "The line was fitted to shifts from −57 to +35 mm/s, so one outside that range may be further off.", "The remaining notes are on the crystal's structure and ground state.", "The ground state's moments on neptunium are the spins alone, without the orbital moments that spin–orbit coupling brings. The real moments on neptunium, and their order, may be quite different, or they may vanish.", "With spin–orbit coupling a gap in r²SCAN+U is usually too narrow, so it needn't be nearer the real one than the gap without.", "r²SCAN+U can choose the wrong magnetic order, or give one to a crystal that really has none."], "caution": "The crystal's structure or ground state is in some doubt; see the notes after the results.", "values": {"sites": {"Np": {"isomer_shift_mm_per_s": -63, "quadrupole_coupling_mm_per_s": null}}}, "structure": {"cell": {"a": 7.436, "b": 7.787, "c": 10.713}, "sites": [["Cs", "4e", 0, 0.25, 0.6164], ["Np", "4a", 0, 0, 0], ["Nb", "4c", 0.25, 0.25, 0.25], ["O", "4e", 0, 0.25, 0.3056], ["O", "4e", 0, 0.25, 0.9262], ["O", "16j", 0.194, 0.0671, 0.1253]], "relaxed_in": "r²SCAN+U (U = 1 eV on Np)", "starting_structure": "a calculated one from the Alexandria database"}, "ground_state": {"method": "r²SCAN+U", "program": "dft", "energy_above_hull_meV_per_atom": 0, "magnetic_order": "antiferromagnetic"}, "notes_on_the_results": {"notes": ["At Np the calculation gives a quadrupole coupling eQVzz of +16.04 mm/s, from Vzz = +8.20 at 54° to its shortest bond (to O) and η = 0.26, with Vzz in 10²¹ V/m².", "No quadrupole coupling is given as a value, since the f shell may be partly filled, and this calculation can't be relied on for which of its orbitals are filled.", "No hyperfine field is given, since at Np it usually comes mostly from the 5f electrons' orbital moment, which needs spin–orbit coupling.", "The remaining notes are on the crystal's structure and ground state.", "The electrons with a U may settle in several states, and this is the lowest that a search found in this cell.", "The ground state's band edges weren't searched for again with spin–orbit coupling, so its gap with that may be too wide."]}, "run_times": {"this_property": ["r²SCAN single point, 2 runs (36 atoms, spin-polarised): 33 s (3×3×3 k-mesh) and 50 s (72 k-points) on 16 vCPUs (Intel Xeon).", "r²SCAN single point with electric field gradients (36 atoms, 72 k-points, spin-polarised, 800 eV cutoff): 4.1 min on 16 vCPUs (Intel Xeon).", "Together these used 88 vCPU-minutes."]}}